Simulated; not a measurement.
{"formula": "Ba3MgGe2", "space_group": "Ibam", "property": "spin–orbit splittings at the band edges", "method": {"name": "r²SCAN with spin–orbit coupling", "program": "dft", "known_error": "In our tests on 11 semiconductors with no atom heavier than tellurium, r²SCAN's split-off energies were typically 5% under the measured ones (in Carrier and Wei, arXiv:cond-mat/0403409), while its gaps are usually too narrow, and its spin splittings have had only one test against measurement (Sakano et al., arXiv:1205.3005)."}, "notes": ["The bands, and so the gap, were made self-consistent with spin–orbit coupling, with no atom moved.", "The crystal has an inversion, which with time reversal keeps every level twofold, so no band's spins are split."], "caution": "The crystal's structure or ground state is in some doubt; see the notes after the results.", "values": {"r²SCAN_gap_without_the_coupling_eV": 0.27, "r²SCAN_gap_with_the_coupling_eV": 0.27, "valence_top_at": "Γ", "conduction_bottom_at": "Γ", "valence_spin_splitting_meV": 0, "valence_spin_splitting_coefficient_α_eV_Å": 0, "conduction_spin_splitting_meV": 0, "conduction_spin_splitting_coefficient_α_eV_Å": 0}, "structure": {"cell": {"a": 7.838, "b": 15.394, "c": 7.002}, "sites": [["Ba", "4a", 0, 0, 0.25], ["Ba", "8j", 0.1869, 0.3193, 0], ["Mg", "4b", 0.5, 0, 0.25], ["Ge", "8j", 0.2081, 0.6077, 0]], "relaxed_in": "r²SCAN", "starting_structure": "a calculated one from the Alexandria database"}, "ground_state": {"method": "r²SCAN", "program": "dft", "energy_above_hull_meV_per_atom": 74, "magnetic_order": "none"}, "notes_on_the_results": {"notes": ["Without the coupling, neither edge is a threefold level that lies clear of the other bands, so no split-off energy is given.", "The remaining notes are on the crystal's structure and ground state.", "In r²SCAN, a gap as narrow as this crystal's is often half the real one, or less."]}, "run_times": {"this_property": ["r²SCAN+SOC single point with band energies (12 atoms, 32 k-points, with a search for the band edges over many further k-points): 26 s on 16 vCPUs (AMD EPYC)."]}}